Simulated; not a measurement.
{"formula": "TlCdScF6", "space_group": "Imma", "property": "Bader charges", "method": {"name": "r²SCAN, with Bader's analysis of the density", "program": "our DFT code", "known_error": "In our tests on over 100 crystals, our DFT code's and VASP's mean charges of an element differed by 0.01 e in the median, and by about 0.3 e at most, in perchlorates, where our DFT code's match a calculation with all the electrons."}, "notes": ["A Bader charge is not an oxidation state: in a salt it's usually smaller, and in an alloy it also counts how the atoms share the space.", "Our own script averages the atoms' charges, and gives any maximum of the density on a bond between two like atoms of a non-metal or metalloid to those atoms.", "The values leave out spin–orbit coupling.", "The remaining notes are on the crystal's structure and ground state.", "The gap of a halide in r²SCAN is typically 25 to 35% too narrow, by our tests.", "With spin–orbit coupling a gap in r²SCAN is usually too narrow, so it needn't be nearer the real one than the gap without."], "values": {"mean_charges_e": {"Tl": 0.91, "Cd": 1.52, "Sc": 2.25, "F": -0.78}, "mean_basin_volumes_Å3": {"Tl": 37.1, "Cd": 14.5, "Sc": 8.0, "F": 16.5}}, "structure": {"cell": {"a": 7.609, "b": 7.831, "c": 11.23}, "sites": [["Tl", "4e", 0, 0.25, 0.5697], ["Cd", "4c", 0.25, 0.25, 0.25], ["Sc", "4a", 0, 0, 0], ["F", "4e", 0, 0.25, 0.348], ["F", "4e", 0, 0.25, 0.9541], ["F", "16j", 0.1907, 0.0441, 0.1191]], "relaxed_in": "r²SCAN", "starting_structure": "a calculated one from the Alexandria database"}, "ground_state": {"method": "r²SCAN", "program": "our DFT code", "energy_above_hull_meV_per_atom": 56, "magnetic_order": "none"}, "notes_on_the_results": {"notes": ["The basins leave out 5% of the cell, where the density is under 0.001 electrons per bohr³."]}, "run_times": {"this_property": ["Our DFT code, r²SCAN single point with Bader charges (18 atoms, 5×5×5 k-mesh): 36 s on 4 vCPUs (Intel Xeon)."]}}